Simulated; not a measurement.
{"step": "O2* → 2 O*", "covered_by": "CO*, 6 in the cell, or 6.0 a nm²", "face": "Rh(111)", "about": "Part of a network of reactions for the thermal atomic layer deposition of Rh on itself. The slab was cut from the crystal at rev-vdW-DF2's lattice (a = 3.811 Å), and is 6.6 Å thick, with its lowest 50% of atoms held. In rev-vdW-DF2's tests of this slab with Cl, CO and an adatom, a finer k-mesh than the energies' moved an energy of adsorption by up to 0.01 eV (0.6%), a wider cell (where the site was the same) by 0.04 eV (2.1%), and more held layers by 0.06 eV (3.0%), where the percentages are of those energies' mean size. The clean slab has no moment in rev-vdW-DF2, but r²SCAN+rVV10 has a magnetic state that is 3 meV an atom lower, which isn't used.", "method": "Plane-wave PAW DFT in our DFT code. rev-vdW-DF2 made the structures and vibrations, from starts that learned potentials proposed, and r²SCAN+rVV10, optB88-vdW and RPBE are single points on those structures. optB88-vdW is close kin to rev-vdW-DF2, so their agreement shows little. RPBE has no dispersion, so it binds large fragments too weakly, to the slab and to each other. A star marks what is adsorbed. Energies are electronic, with no zero-point energy unless they say so. PET-MAD ran with D3 dispersion. The slab is Rh64, with its lowest 32 atoms held, in a cell of 1.01 nm² by 22.5 Å, with a dipole correction. Its k-mesh is 2×2 shifted for structures and 3×3 shifted for energies, which are extrapolated from a Gaussian smearing of 0.2 eV. Each energy had a search for lower electronic states. rev-vdW-DF2's also tested for a magnet, and the other methods have spin only where it found one. In a bond or a structure the slab's atoms are marked (s) and the layer's (l), and z is from the slab's highest atom under the layer alone. Atoms count as bonded within 1.22 times the sum of their covalent radii plus 0.1 Å, and hollows of different stacking aren't told apart. Wavenumbers are with the slab held still, so by the reduced mass the stretch of a bond to one of its atoms is too low, by up to about half where that atom is much the lighter. The layer is held still too, so the stretch of a heavy atom's bond to one of its light atoms can be several times too low. The layer's copies are spectators, and whatever the equation names is added to them. Every structure has that same count, which stay whole on the slab but are arranged anew, and its energy is taken against the layer alone, as its own search arranged it, which needn't be the lowest way. What is added can squeeze the spectators into the rest of a small cell, which can cost more than on a wide face at this coverage. Only a metal atom that is added, bare or in a complex, may bond to spectators, and not if one of its ligands is their like. Any other bond to one counts as another species, and so as another step. Whether such a layer would form, or last at a process's temperature, isn't tested here. Each reactant and product is at its lowest found, in a cell of its own with the whole layer. But O2* was sought by landing the free molecule, so a lower form may lie behind a barrier. A path may pass through such a form, and the values still count from the given one.", "the_layer_alone_in_rev-vdW-DF2": {"copies_by_their_bonds": {"C to 3 Rh": 6}}, "search": "The learned potential PET-MAD began 18 scans and 40 guesses with the bonds half made, tried tops in 112 further arrangements of the spectators, and refined the lowest. DFT tried 3 of its lowest paths, and a lower one may exist. Moves between sites, of the spectators too, are taken to be faster than the step.", "known_errors": ["Against 15 barriers of small molecules on Ru, Rh, Ir and NiAl, derived from measurements (three are those of functionals that match molecular beams, one of them RPBE), the mean absolute error was 0.41 eV (46% of the mean size) in rev-vdW-DF2, 0.50 (55%) in r²SCAN+rVV10, 0.35 (39%) in optB88-vdW and 0.16 (18%) in RPBE. On average rev-vdW-DF2 put the 7 from the gas 0.56 eV (77%) too low, the 5 splittings on the surface 0.29 eV (31%) too low and the 3 recombinations 0.28 eV (22%) too high. In rev-vdW-DF2, 29 differences between them of over 0.2 eV (0.87 on average) were 58% off, and 86% had the right sign. So rev-vdW-DF2 missed our pass mark (0.2 eV and 25%, with differences under 50% off and 85% right in sign). RPBE met it. Trends between faces are barely tested. No measured case had a halogen, a precursor or a large ligand, or was on Mo or a silicide.", "That check is of clean faces. Among spectators only two values were checked, water's binding among O on Ru and CO's barrier to burning among O on Rh (with 0.44 of a layer, against the measured 0.5), and the mean absolute error was 0.18 eV (20% of the mean size) in rev-vdW-DF2, 0.33 (37%) in r²SCAN+rVV10, 0.18 (21%) in optB88-vdW and 0.27 (30%) in RPBE. These are too few for a pass.", "A lower arrangement may exist. A fragment that is no step's reactant has seldom had such a start.", "Of 161 random states and tops on covered faces, a search twice as long from another seed found one lower by over 0.1 eV for 29 (18%), by 1.12 eV at most, and only a higher one for 25. It found one for 1 of the 2 that had none.", "In 14 random cases with no spin in the narrower cells, VASP's r²SCAN+rVV10 gave the saddles' heights over their two ends within 0.008 eV of this program's on average (1.0% of their mean size), and 0.04 eV at worst."], "outcome": "The top is a saddle that was converged on DFT's forces, with a negative curvature along its mode. DFT relaxations from its two sides gave the structures before and after it. Those could stop at 0.05 eV/Å, so either may be a shelf and no true minimum.", "top_above_the_reactants_eV": {"covered": {"rev-vdW-DF2": 0.18, "r²SCAN+rVV10": 0.24, "optB88-vdW": 0.12, "RPBE": 0.13, "range": "0.12 eV, 72% of their mean size (0.12 eV without RPBE)"}, "clean": {"rev-vdW-DF2": 0.09, "r²SCAN+rVV10": 0.15, "optB88-vdW": 0.08, "RPBE": 0.11}}, "top_above_the_free_molecule_eV": {"covered": {"rev-vdW-DF2": -1.3, "r²SCAN+rVV10": -1.25, "optB88-vdW": -1.44, "RPBE": -0.54, "range": "0.90 eV, 79% of their mean size (0.19 eV without RPBE)", "signs": "agree"}, "clean": {"rev-vdW-DF2": -1.61, "r²SCAN+rVV10": -1.56, "optB88-vdW": -1.66, "RPBE": -0.81}}, "top_above_the_products_eV": {"covered": {"rev-vdW-DF2": 2.49, "r²SCAN+rVV10": 2.67, "optB88-vdW": 2.4, "RPBE": 2.27, "range": "0.40 eV, 16% of their mean size (0.27 eV without RPBE)"}, "clean": {"rev-vdW-DF2": 2.81, "r²SCAN+rVV10": 3.08, "optB88-vdW": 2.8, "RPBE": 2.69}}, "reaction_energy_eV": {"covered": {"rev-vdW-DF2": -2.31, "r²SCAN+rVV10": -2.43, "optB88-vdW": -2.28, "RPBE": -2.14, "range": "0.29 eV, 13% of their mean size (0.15 eV without RPBE)", "signs": "agree"}, "clean": {"rev-vdW-DF2": -2.72, "r²SCAN+rVV10": -2.93, "optB88-vdW": -2.72, "RPBE": -2.58}}, "rise_of_the_top_from_the_clean_face_eV": {"rev-vdW-DF2": 0.32, "r²SCAN+rVV10": 0.31, "optB88-vdW": 0.21, "RPBE": 0.28, "range": "0.11 eV, 39% of their mean size (0.11 eV without RPBE)", "signs": "agree"}, "rates": {"about": "By transition-state theory, at kT/h over the highest in free energy of the top and the two sides, with no tunnelling, diffusion or count of equivalent paths. Where two fragments meet, a constant is per site, and is to be multiplied by both coverages. The adsorbate's atoms vibrate harmonically on a rigid slab, with imaginary modes and those under 50 cm⁻¹ raised to that, which understates the entropy of what is loosely bound. They leave out the layer's own vibrations and the entropy of its arrangements.", "°C": [200, 300, 400], "forward": {"rev-vdW-DF2_zero_point_change_to_the_top_eV": -0.03, "rev-vdW-DF2_prefactor_over_the_top_at_300_°C_per_s": "7.9e+12", "log10_rate_constant_per_s": {"rev-vdW-DF2": [11.3, 11.6, 11.8], "r²SCAN+rVV10": [10.6, 11.0, 11.3], "optB88-vdW": [11.9, 12.1, 12.3], "RPBE": [11.8, 12.0, 12.2], "range": [1.3, 1.1, 1.0], "range_without_RPBE": [1.3, 1.1, 1.0]}}, "backward": {"rev-vdW-DF2_zero_point_change_to_the_top_eV": -0.04, "rev-vdW-DF2_prefactor_over_the_top_at_300_°C_per_s": "1.9e+13", "log10_rate_constant_per_s": {"rev-vdW-DF2": [-12.9, -8.3, -5.0], "r²SCAN+rVV10": [-14.8, -9.9, -6.4], "optB88-vdW": [-11.9, -7.4, -4.3], "RPBE": [-10.6, -6.4, -3.4], "range": [4.2, 3.5, 3.0], "range_without_RPBE": [2.9, 2.5, 2.1]}}, "from_the_gas": {"about": "Of an ideal gas that is trapped at every collision, and then either leaves or takes this step, on 15 sites a nm². It assumes a free way to where the path begins, which may be a ready hole in the layer, so the real chance may be orders of magnitude lower.", "collisions_per_site_and_s_at_10_Pa": [14000.0, 13000.0, 12000.0], "log10_chance_per_collision_if_the_way_in_is_free": {"rev-vdW-DF2": [0.0, 0.0, 0.0], "r²SCAN+rVV10": [0.0, 0.0, 0.0], "optB88-vdW": [0.0, 0.0, 0.0], "RPBE": [0.0, -0.1, -0.2], "range": [0.0, 0.1, 0.2], "range_without_RPBE": [0.0, 0.0, 0.0]}}}, "in_rev-vdW-DF2": {"apart": {"O2*": "O to 2 Rh; O to 1 Rh", "O*": "O to 3 Rh"}, "along_the_path": {"before": {"eV_against_the_top_on_the_structures_mesh": -0.17, "parting_O1–O2_Å": 1.41, "bonded": "O to 2 Rh; O to 1 Rh"}, "top": {"eV_against_the_top_on_the_structures_mesh": 0.0, "parting_O1–O2_Å": 1.71, "bonded": "O to 2 Rh; O to 1 Rh"}, "after": {"eV_against_the_top_on_the_structures_mesh": -2.3, "parting_O1–O2_Å": 3.95, "bonded": "O to 3 Rh (×2)"}}, "at_the_top": {"bonds_to_the_slab_Å": {"O1–Rh(s)": [2.01, 2.02], "O2–Rh(s)": [1.84]}, "bader_charge_e": -0.87, "bader_charges_e": {"O1": -0.47, "O2": -0.4}, "work_function_eV": {"the_layer_alone": 6.9, "with_it": 6.77}, "wavenumbers_cm-1": "400i 149 239 267 481 574", "to_the_nearest_spectators_Å": ["O1–C(l) 3.44", "O2–C(l) 3.48", "O1–C(l) 3.52"], "structure_Å": "O1 0.00 0.00 1.44; O2 -1.49 0.80 1.71; Rh(s) 0.73 1.09 -0.09; Rh(s) -0.55 -1.18 -0.09; Rh(s) -1.95 1.09 -0.05; C(l) 0.57 -3.37 1.85; C(l) -1.91 4.23 1.32; C(l) 3.48 -0.45 1.28"}}, "doubts": ["The barrier to getting through the layer from the gas has no estimate here, and may be what limits this step.", "Some of these results are doubtful; see the notes after them."], "notes_on_the_results": {"doubts": ["In rev-vdW-DF2 1 of 3 starts of O2* on the clean face didn't stay as they were. The lowest of those became 2 O*, 2.59 eV below the given state, which may be short-lived."]}, "run_times": ["a search for a fragment's layers with the learned potential PET-MAD (104 atoms): 1,546 s on 16 vCPUs (AMD EPYC).", "anneals by molecular dynamics, and relaxations with a learned potential, and not DFT (76 atoms): 81 s on one shared H100.", "relaxations with a learned potential, and not DFT (76 atoms): 2 s on one shared H100.", "rev-vdW-DF2 relaxation of a slab in our DFT code, 4 runs (76 atoms): 43 to 188 s each on 16 vCPUs (AMD EPYC).", "rev-vdW-DF2 single point on a slab in our DFT code, with a search for lower electronic states, 4 runs (76 to 78 atoms): 33 to 558 s each on 16 vCPUs (AMD EPYC, Intel Xeon).", "a search for a fragment's poses with the learned potential PET-MAD (66 atoms): 126 s on 16 vCPUs (AMD EPYC).", "a search for a step's saddles with the learned potential PET-MAD, 2 runs (66 to 78 atoms): 215 to 849 s each on 16 vCPUs (AMD EPYC, Intel Xeon).", "a search for a fragment's poses among spectators with the learned potential PET-MAD (78 atoms): 239 s on 16 vCPUs (Intel Xeon).", "rev-vdW-DF2 search for a saddle and its ends in our DFT code, with the learned potential PET-MAD choosing the steps (78 atoms): 766 s on 16 vCPUs (AMD EPYC).", "r²SCAN+rVV10 single point on a slab in our DFT code, with a search for lower electronic states, 2 runs (76 to 78 atoms): 191 to 208 s each on 16 vCPUs (AMD EPYC, Intel Xeon).", "optB88-vdW single point on a slab in our DFT code, with a search for lower electronic states, 2 runs (76 to 78 atoms): 48 to 56 s each on 16 vCPUs (AMD EPYC).", "RPBE single point on a slab in our DFT code, with a search for lower electronic states, 2 runs (76 to 78 atoms): 45 to 78 s each on 16 vCPUs (AMD EPYC, Intel Xeon).", "rev-vdW-DF2 force constants of an adsorbate by finite differences in our DFT code (78 atoms): 261 s on 16 vCPUs (Intel Xeon)."]}